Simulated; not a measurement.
{"formula": "Ir", "space_group": "Fm-3m", "property": "the elastic constants, and the bulk, shear and Young's moduli", "method": {"name": "small strains, starting from the crystal as relaxed in AM05", "program": "VASP 6.6.1", "run_in": "AM05", "as_run": ["VASP strained the relaxed crystal, in AM05."], "in_general": "The cell is strained slightly along each independent direction, its atoms are relaxed, and the elastic constants are read from the stresses, in the ground state's own method and magnetic order. The moduli are Hill's means for a dense polycrystal at 0 K. They say how a perfect crystal gives at first, and nothing of when it yields or breaks. Our DFT code, VASP or ABINIT gives the forces and stresses, and our own scripts fit the constants to them. Outside our DFT code they also relax the atoms, and they correct VASP's stress for its cutoff."}, "notes": ["VASP strained the relaxed crystal, in AM05."], "values": {"bulk_modulus_in_GPa": 395, "shear_modulus_in_GPa": 250, "Young's_modulus_in_GPa": 618}, "structure": {"cell": {"a": 3.819}, "sites": [["Ir", "4a", 0, 0, 0]], "relaxed_in": "AM05", "starting_structure": "a measured one from the Crystallography Open Database"}, "notes_on_the_results": {"notes": ["Elastic constants in GPa (atoms relaxed under strains of about 2%): C₁₁ = 658, C₁₂ = 264, C₄₄ = 292.", "A polycrystal, by Hill's mean: bulk modulus 395 GPa, shear modulus 250 GPa, Young's modulus 618 GPa, Poisson's ratio 0.24."]}, "run_times": {"this_calculation": ["The learned potential PET-OMat, finite-difference Hessian to precondition DFT's relaxation, 2 runs (1 atom): 1 s each on 4 vCPUs (AMD EPYC).", "VASP, AM05 relaxation in a fixed cell for the elastic constants, 2 runs (1 atom, 30×30×30 k-mesh, 1 step): 94 to 96 s each on 16 vCPUs (AMD EPYC).", "Together these used 51 vCPU-minutes."]}}